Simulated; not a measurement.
{"formula": "Bi2Mo3O12", "space_group": "P2_1/c", "property": "relaxed structure and ground state", "method": {"name": "B3LYP", "program": "dft", "in_general": "The crystal is relaxed with density functional theory in a plane-wave PAW code, using B3LYP, a hybrid functional that was fitted to molecules, with a fifth of exact exchange, with spin. DFT starts from a learned potential's guess (PET-MAD or PET-OMat) where that lies near the starting structure, and from the starting structure too where the guess goes far. A few collinear magnetic orders are tried wherever a moment survives, and the relaxation keeps the starting symmetry unless such an order lowers it. All this is at 0 K, for perfectly ordered crystals, without zero-point energy, spin–orbit coupling, a Hubbard U or long-range dispersion forces. Here r²SCAN relaxes each crystal first and searches its magnetic orders. B3LYP then relaxes it again on a coarser k-mesh, and its energy is corrected to the usual mesh by the change that r²SCAN shows between the two. In HSE06, where we tested it, that leaves an error of about 2 meV per atom in an insulator, and up to 20 in a metal. Where both functionals give a crystal no moments and a gap of over 0.15 eV, and r²SCAN shows that the coarser mesh displaces its structure, that is corrected in the same way.", "caveats": ["Spin–orbit coupling, which is left out, may narrow this gap. In our tests on 266 insulators with bismuth, pooled over methods from PBE and r²SCAN to hybrids and G₀W₀, it took 0.45 eV off the gap in the median, and up to 1.7."]}, "caution": "Some of these results are doubtful; see the notes after them.", "structure": {"cell": {"a": 7.819, "b": 11.812, "c": 12.199, "beta": 113.38}, "sites": [["Bi", "4e", 0.086, 0.1326, 0.4083], ["Bi", "4e", 0.2549, 0.6352, 0.7468], ["Mo", "4e", 0.0352, 0.6116, 0.4183], ["Mo", "4e", 0.2683, 0.1377, 0.8042], ["Mo", "4e", 0.4267, 0.6482, 0.1129], ["O", "4e", 0.0488, 0.2092, 0.8053], ["O", "4e", 0.0596, 0.0563, 0.2379], ["O", "4e", 0.1265, 0.2075, 0.0757], ["O", "4e", 0.1285, 0.5502, 0.5759], ["O", "4e", 0.1674, 0.0681, 0.6691], ["O", "4e", 0.2203, 0.6956, 0.1497], ["O", "4e", 0.2199, 0.6948, 0.4272], ["O", "4e", 0.305, 0.5709, 0.9838], ["O", "4e", 0.3109, 0.037, 0.91], ["O", "4e", 0.3689, 0.2039, 0.4175], ["O", "4e", 0.4654, 0.0474, 0.282], ["O", "4e", 0.4955, 0.1885, 0.799]], "relaxed_in": "B3LYP", "starting_structure": "a calculated one from the Materials Project", "before_relaxation": {"space_group": "P2_1/c", "cell": {"a": 7.695, "b": 11.408, "c": 11.848, "beta": 114.31}, "sites": [["Bi", "4e", 0.093, 0.1293, 0.4224], ["Bi", "4e", 0.2611, 0.6328, 0.7582], ["Mo", "4e", 0.0477, 0.6154, 0.4189], ["Mo", "4e", 0.2594, 0.1318, 0.7952], ["Mo", "4e", 0.4239, 0.6484, 0.1069], ["O", "4e", 0.0471, 0.2075, 0.8012], ["O", "4e", 0.059, 0.0517, 0.2384], ["O", "4e", 0.1244, 0.2119, 0.0769], ["O", "4e", 0.1421, 0.5485, 0.5752], ["O", "4e", 0.1526, 0.0575, 0.6535], ["O", "4e", 0.22, 0.6961, 0.1464], ["O", "4e", 0.2328, 0.7074, 0.4279], ["O", "4e", 0.297, 0.5578, 0.9777], ["O", "4e", 0.3105, 0.0272, 0.9056], ["O", "4e", 0.3785, 0.2068, 0.4307], ["O", "4e", 0.4579, 0.0479, 0.2802], ["O", "4e", 0.4831, 0.1889, 0.7897]]}}, "values": {"volume_Å3_per_atom": 15.21, "density_g_per_cm3": 5.77, "formation_energy_eV_per_atom": -1.883, "band_gap_eV": 4.42, "least_direct_gap_eV": 4.44, "magnetic_order": "none"}, "notes_on_the_results": {"notes": ["Relaxed Bi₂Mo₃O₁₂: space group P2_1/c, 68 atoms in the primitive cell, 15.21 Å³ per atom, 5.77 g/cm³", "Neighbours: Bi1 has 7 O (4 at 2.20 to 2.33 and 3 at 2.71 to 2.99 Å) [1 more O at 3.08 Å]. Bi2 has 7 O at 2.17 to 2.86 Å [1 more O at 3.07 Å]. Mo1, Mo2 and Mo3 have 5 O (4 at 1.69 to 1.92 and 1 at 2.17 to 2.32 Å) [distorted MoO₅ square pyramid; more O from 2.81 Å]. O1 and O6 have 1 Mo at 1.92 Å and 2 Bi at 2.21 to 2.37 Å. O2 has 1 Mo at 1.87 Å and 2 Bi at 2.20 and 2.71 Å. O3 and O5 have 1 Mo at 1.72 to 1.73 Å and 1 Bi at 2.71 to 2.99 Å (Mo–O–Bi 129 to 132°). O4, O10 and O12 have 2 Mo (1 at 1.90 to 1.91 and 1 at 2.17 to 2.32 Å) and 1 Bi at 2.17 to 2.33 Å. O7 and O9 have 1 Mo at 1.69 to 1.71 Å. O8 has 1 Mo at 1.74 Å and 2 Bi at 2.86 and 2.88 Å. O11 has 1 Mo at 1.71 Å and 1 Bi at 2.64 Å (Mo–O–Bi 141°). The shortest Mo–Mo distance is 3.35 Å, Bi–Mo 3.53 Å and Bi–Bi 3.77 Å.", "DFT ends in this structure from the starting structure. From a learned potential's guess it ends in another form, which isn't clearly lower. The other start was tried in r²SCAN alone.", "Formation energy: −1.883 eV per atom, from rhombohedral Bi (space group R-3m), bcc Mo (space group Im-3m) and O₂ molecules.", "Magnetism: no moments.", "r²SCAN had relaxed the crystal to 14.12 Å³ per atom.", "Band gap (B3LYP): 4.42 eV, indirect, from a point near k = (0.16, 0, 0.29) to a point near k = (0.02, 0, 0.34). At their nearest, the two edges' k-points lie 0.11 Å⁻¹ apart. The least direct gap is 4.44 eV, at a point near k = (0.06, 0, 0.35). Spin–orbit coupling, which is left out, may narrow this gap. In our tests on 266 insulators with bismuth, pooled over methods from PBE and r²SCAN to hybrids and G₀W₀, it took 0.45 eV off the gap in the median, and up to 1.7. On this structure r²SCAN's gap is 3.23 eV, and its least direct gap is 3.25 eV. Here k is in the reciprocal axes of the conventional cell."]}, "run_times": {"this_calculation": ["The learned potential PET-MAD, first guess at the structure, which DFT may not use (68 atoms): 33 s on 4 vCPUs (AMD EPYC).", "r²SCAN single point, 3 runs (68 atoms): from 28 s (12 k-points, spin-polarised) to 43 s (40 k-points) on 16 vCPUs (Intel Xeon), summing to 1.7 min.", "r²SCAN single point, 2 runs (68 atoms): 4 s (40 k-points) and 4 s (48 k-points) on one H100 GPU.", "r²SCAN single point (68 atoms, 6 k-points): 46 s on 4 vCPUs (Intel Xeon).", "r²SCAN relaxation, 2 runs (68 atoms, 7 steps): 34 s (12 k-points) and 62 s (8 k-points) on 16 vCPUs (AMD EPYC).", "r²SCAN relaxation (68 atoms, 12 k-points, 6 steps): 4 s on one H100 GPU.", "B3LYP relaxation (68 atoms, 6 k-points, 9 steps): 2.5 min on 32 vCPUs (AMD EPYC).", "r²SCAN single point with band energies, 3 runs (68 atoms, 12 k-points): from 44 s (bands at 37 k-points) to 55 s (bands at 59 k-points) on 16 vCPUs (Intel Xeon), summing to 2.4 min.", "B3LYP single point with band energies (68 atoms, 6 k-points, bands at 3 k-points): 70 s on 32 vCPUs (AMD EPYC).", "Together these used 3.6 vCPU-hours and 11 s of an H100."]}}